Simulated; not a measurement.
{"formula": "GeS", "space_group": "Fm-3m", "property": "optical response and colour of a metal", "method": {"name": "r²SCAN", "program": "dft", "known_error": "In our tests on 21 metals, its reflectance near 633 nm missed the measured one by 4 percentage points in the median, but by 19 to 28 in copper, TiN and AuAl₂, and in an earlier test by 38 in VN."}, "notes": ["The spectrum is that of independent particles, without local fields or spin–orbit coupling. The free electrons' damping isn't calculated, but taken as 0.1 eV. The transitions between bands are smeared by 0.1 eV, and their lifetimes, which would smooth peaks and dips, are left out.", "A reflectance is a flat surface's at normal incidence, and the colour is that of its mirror reflection in daylight. They and ε are means over polarisations. The film is free-standing and has that mean ε, and the sunlight is AM1.5G. The sphere is far smaller than the wavelength, and a value for a range is a mean over photon energy."], "caution": "Some of these results are doubtful; see the notes after them.", "values": {"unscreened_plasma_energy_of_free_electrons_eV": null, "lowest_plasmon_eV": null, "interband_onset_eV": null, "reflectance_percent": {"450 nm": 70, "550 nm": 62, "633 nm": 60, "650 nm": 60}, "permittivity_at_633_nm": {"ε1": 18, "ε2": 40}, "interband_ε2": {"0.5 eV": 8.4, "0.75 eV": 14, "1 eV": 19, "1.25 eV": 25, "1.5 eV": 35, "2 eV": 40, "3 eV": 22, "5 eV": 5.8}, "colour_CIELAB": {"L*": 83, "a*": 2, "b*": -7, "C*": 7}, "sunlight_absorbed_by_an_opaque_piece_percent": 40, "daylight_through_a_10_nm_film_percent": 9, "absorption_of_a_small_sphere_in_water_um2_per_um3": {"400 to 700 nm": 6.1, "700 to 1350 nm": 1.6}, "mean_interband_ε2_from_800_to_2500_nm": 20}, "structure": {"cell": {"a": 5.395}, "sites": [["Ge", "4a", 0, 0, 0], ["S", "4b", 0.5, 0.5, 0.5]], "relaxed_in": "r²SCAN", "starting_structure": "a calculated one from the Open Quantum Materials Database"}, "ground_state": {"method": "r²SCAN", "program": "dft", "energy_above_hull_meV_per_atom": 163, "magnetic_order": "none"}, "notes_on_the_results": {"notes": ["In this method it is a semimetal, whose few free carriers depend on how the Fermi level is smeared. Their plasma energy comes out about 0.3 eV, which is too rough to count as a value, and the plasmon gets none either.", "Up to 8 eV, the mean ε₂ of the transitions between bands has local peaks of 46 at 2.6 eV and 19 at 3.8 eV. It is already over 1 at 0.3 eV, the lowest energy that is looked at, so no onset is given.", "The absorption of a small sphere of it in water has no strong, clear peak between 0.5 and 5 eV, but rises to 65 μm² per μm³ by 5 eV. The sphere's plasmon needs ε₁ near −3.5 and a small ε₂.", "The remaining notes are on the crystal's structure and ground state.", "Another structure of this formula, a measured one (COD 2107064) in space group Pnma, whose strongest bonds, judged by their lengths, form layers, lies 119 meV per atom below the crystal.", "The ground state's bands, in r²SCAN, touch or overlap only slightly, and that functional can close a real gap."]}, "run_times": {"this_property": ["r²SCAN single point with independent-particle optics (2 atoms, 9×9×9 k-mesh, 23 bands, k·p interpolation between the k-points): 8 s on 4 vCPUs (Intel Xeon)."]}}